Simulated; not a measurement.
{"material": "amorphous SiO₂/largely crystalline HfO₂ with an oxide layer of Sm, at 10.9×10¹⁴ cations/cm²", "family": "thinner and thicker dipole layers between amorphous silica and largely crystalline hafnia", "design": {"dopant": "Sm", "codopant": null, "share": 50, "cations": 12}, "added_cations_1e14_per_cm2": {"Sm": 10.88}, "method": "Learned potentials made this structure. NEP89 quenched the two films, and PET-MAD relaxed them, and then, with every mass set to 25 u, melted the middle of the stack at 5000 K, held it at 3200 K for 4.5 ps, cooled it to 1400 K in 9 ps and then to 100 K, and relaxed it. r²SCAN in our DFT code at 500 eV (PAW, Γ point, dipole correction) then relaxed it for up to 12 steps, towards 0.12 eV/Å. Atoms tagged 0 stayed where the potentials put them, and those tagged 2 moved as one body. The undoped stacks' and crystalline oxides' values were calculated beforehand in our DFT code, with the same PAW files. A threshold shift is the vacuum step of a blank, which is the same stack with a layer of HfO₂, less this stack's. The learned potential is poor for open 4f shells, so it melted Y in place of Sm, and only the DFT relaxation tells the two apart. There Sm is trivalent, with its 4f electrons held in the core, so their levels are left out of the gap. The blank's layer has as many cations as this one. What HSE06 adds to the blank is taken from a blank with eight. No cell was tested for whether bonds still join the silica to the hafnia.", "check_against_measurements": "At this dose the method failed its check. With La, Al and Y, mean shifts from the blank were 0.37 V off, where predicting no shift gives 0.29, though the three came out in the measured order. From the stack with no layer, which wasn't the check's zero, they were 0.20 V off. The measured values were interpolated or scaled from other doses, and the other elements and quantities are unchecked at this one. No measured shift was compared for Sm.", "limits": "There is no silicon channel, gate metal or fixed charge, and the layer was put at the interface by hand. The potentials have no explicit long-range electrostatics. PET-MAD's energies favour large dipoles more than r²SCAN's do, so it probably exaggerates differences between layers. The slab's free faces can set its gap. The melt's height is fixed by an assumed volume for each oxide, which the added thickness mostly repeats.", "note": "This is one small glass. Its step scatters from glass to glass by 0.6 to 1.2 V, depending on the layer, so only the mean of many is a prediction. A state's shares are as our DFT code divides it among the atoms, and another division would give other shares.", "caution": "Some of these results are doubtful; see the notes after them.", "zero_of_the_shifts": "The blank only adds HfO₂ to HfO₂, which should shift nothing, yet its vacuum step lies 0.41 ± 0.05 V from that of the stack with no layer, for an unknown cause. So the zero of these shifts is unsure by about that much, and those from the blank were mostly more negative than the measured ones.", "threshold_shift_of_all_cells_V": {"mean": -0.687, "standard_error": 0.083, "cells": 125, "mean_from_the_stack_with_no_layer": -0.275}, "r2SCAN": {"vacuum_step_hafnia_less_silica_eV": -1.315, "slab_gap_eV": 4.128, "highest_filled_state_shares": {"O": 0.95, "Si": 0.01, "Hf": 0.0, "Sm": 0.04}, "lowest_empty_state_shares": {"O": 0.4, "Si": 0.0, "Hf": 0.6, "Sm": 0.0}, "threshold_shift_V": -0.025, "largest_force_left_eV_per_angstrom": 0.249, "dopants": {"Sm": {"effective_coordination_number": 5.85, "oxygen_bond_angstrom": 2.344, "share_of_its_oxygens_on_Si": 0.49, "share_of_its_oxygens_on_Hf": 0.47}}, "Si_O_Si_bridges": 39, "oxygens_on_one_Si": 18, "O_O_bonds": 0}, "structure_from_the_learned_potentials": {"cell_angstrom": [10.5, 10.5, 31.0], "elements": "O O O O O O O O O O Si O O Si O Si O Si Si Si O O Si O Si Si O O O O O O O O O Si Si Si Si O O O O Si Si Si Si O O O O O O Si O Si Si Si O Si Si O O O Si O O O O O O O Hf O O Hf O O O Hf Hf O Hf O Hf Hf Hf Hf O Hf O O Hf O O O Hf Hf Hf O O O O O O O O O O O O Hf Hf O Hf Hf O O O Hf O O Hf O O O O O Hf O O O O O O Hf O O Hf O O O O Hf Sm Sm Sm Sm O Sm O Sm Sm O O Sm O O O O O Sm O O O O O O Sm O O Sm Sm O", "tags": "000000101001100110010111001110000001011111110011010100101011101010111111111211222211112211212122112222211112221211221211111121212122122122112222111111111111111111111111111111", "positions_angstrom": [[5.554, 1.892, 6.312], [6.562, 4.452, 5.804], [10.26, 9.547, 7.749], [0.335, 1.472, 8.868], [4.855, 10.169, 7.676], [3.696, 0.195, 5.336], [1.86, 7.384, 17.054], [0.95, 10.071, 5.423], [1.962, 0.267, 12.183], [6.982, 8.707, 7.777], [5.445, 3.518, 6.606], [1.687, 5.556, 15.232], [7.369, 10.268, 12.016], [2.313, 3.588, 6.24], [0.058, 5.784, 8.015], [3.388, 7.639, 9.618], [3.062, 9.214, 14.962], [0.138, 5.9, 6.4], [1.889, 1.726, 8.472], [2.886, 5.213, 11.208], [4.656, 7.613, 8.582], [2.036, 7.158, 8.905], [0.814, 6.853, 15.875], [7.962, 3.678, 9.7], [2.177, 0.62, 5.796], [10.296, 10.442, 9.078], [3.084, 3.255, 16.23], [6.508, 1.562, 10.346], [8.777, 1.936, 11.639], [8.821, 9.131, 5.719], [3.919, 3.954, 6.148], [5.776, 3.847, 8.196], [0.394, 7.495, 6.051], [2.238, 0.575, 7.404], [6.264, 9.827, 5.536], [6.069, 0.18, 11.088], [7.304, 8.705, 6.164], [2.329, 2.312, 15.213], [0.806, 6.162, 9.393], [1.482, 3.185, 14.042], [8.917, 10.476, 9.928], [6.651, 3.588, 11.989], [3.231, 9.076, 10.354], [5.662, 4.849, 11.67], [7.601, 5.665, 6.246], [6.919, 4.729, 9.0], [8.865, 0.297, 11.521], [4.888, 0.523, 12.112], [7.612, 5.646, 7.869], [3.644, 6.618, 10.894], [9.173, 5.46, 5.8], [9.702, 10.203, 15.354], [2.057, 3.175, 7.787], [10.387, 9.056, 6.207], [0.771, 9.646, 10.092], [5.102, 0.3, 6.192], [6.774, 9.93, 16.556], [5.566, 8.991, 8.542], [10.298, 6.73, 10.458], [1.884, 9.469, 11.227], [7.527, 2.707, 10.921], [7.103, 7.134, 5.709], [1.709, 4.932, 10.159], [1.957, 2.213, 5.373], [1.244, 4.761, 13.858], [1.336, 4.87, 5.89], [5.853, 9.493, 10.04], [0.543, 7.855, 14.66], [6.196, 5.487, 10.254], [10.338, 5.175, 13.315], [2.777, 1.693, 9.805], [8.217, 7.36, 13.512], [3.766, 8.376, 16.766], [1.493, 4.599, 21.441], [5.141, 9.894, 16.699], [1.326, 7.251, 24.132], [6.413, 5.206, 16.366], [8.33, 6.59, 21.955], [8.326, 5.885, 25.608], [10.076, 4.586, 25.237], [4.828, 2.002, 24.135], [4.828, 5.882, 25.604], [10.242, 5.874, 21.517], [6.358, 9.429, 19.784], [9.776, 5.21, 18.26], [6.452, 5.766, 21.563], [6.574, 9.834, 25.234], [6.579, 4.589, 25.235], [9.646, 4.252, 20.434], [6.518, 0.204, 21.326], [6.574, 8.362, 23.842], [1.327, 7.092, 22.045], [1.325, 2.0, 24.136], [3.342, 9.126, 18.671], [1.325, 8.691, 25.657], [8.324, 0.632, 25.611], [6.249, 5.587, 18.216], [10.085, 0.417, 21.494], [10.074, 9.836, 25.235], [3.077, 3.111, 23.85], [10.076, 3.112, 23.849], [8.323, 8.691, 25.654], [4.829, 3.442, 25.661], [4.152, 6.774, 15.508], [8.382, 1.794, 21.901], [3.076, 6.865, 19.952], [4.645, 4.517, 21.53], [4.822, 0.632, 25.607], [10.076, 8.361, 23.845], [3.076, 8.363, 23.845], [4.899, 7.116, 17.965], [8.325, 7.25, 24.129], [3.033, 5.832, 21.6], [4.887, 1.73, 21.986], [4.825, 7.25, 24.13], [3.077, 4.586, 25.237], [1.27, 1.776, 22.021], [1.327, 5.881, 25.605], [8.855, 3.374, 18.098], [4.971, 3.021, 20.229], [3.185, 1.998, 20.023], [4.643, 4.255, 18.65], [4.711, 8.213, 19.946], [6.302, 6.897, 19.993], [8.327, 3.443, 25.661], [5.491, 8.559, 13.737], [10.073, 5.833, 23.649], [6.858, 4.264, 20.189], [8.326, 1.999, 24.136], [6.524, 1.682, 19.918], [1.325, 3.44, 25.664], [3.068, 0.584, 23.65], [5.419, 5.803, 12.913], [3.076, 5.835, 23.65], [10.072, 0.584, 23.651], [3.012, 0.603, 21.529], [4.826, 8.69, 25.658], [6.573, 0.584, 23.65], [8.326, 2.776, 19.948], [4.822, 7.07, 22.013], [1.323, 0.631, 25.609], [6.578, 5.834, 23.647], [6.579, 3.113, 23.847], [3.074, 9.837, 25.235], [8.292, 8.489, 19.148], [1.386, 8.322, 19.371], [3.672, 7.441, 13.489], [1.069, 10.046, 14.258], [1.324, 1.221, 15.876], [6.531, 6.655, 14.783], [8.111, 6.341, 18.37], [3.122, 5.101, 17.174], [4.839, 0.014, 14.414], [4.124, 4.122, 11.3], [8.486, 9.747, 21.178], [10.11, 7.15, 12.562], [6.869, 0.401, 15.22], [1.371, 9.923, 20.999], [4.506, 9.755, 21.375], [2.395, 5.347, 12.762], [10.286, 6.785, 19.718], [3.267, 1.928, 11.84], [9.786, 9.983, 12.552], [7.781, 10.399, 17.725], [7.244, 8.438, 16.065], [3.346, 1.582, 14.159], [1.689, 8.275, 12.319], [10.031, 1.528, 19.767], [1.214, 3.061, 19.993], [1.249, 4.522, 18.348], [10.22, 9.399, 18.478], [8.114, 9.397, 14.111], [9.858, 0.601, 17.234], [10.051, 6.169, 16.553]]}, "structure_after_r2SCAN": {"cell_angstrom": [10.5, 10.5, 31.0], "elements": "O O O O O O O O O O Si O O Si O Si O Si Si Si O O Si O Si Si O O O O O O O O O Si Si Si Si O O O O Si Si Si Si O O O O O O Si O Si Si Si O Si Si O O O Si O O O O O O O Hf O O Hf O O O Hf Hf O Hf O Hf Hf Hf Hf O Hf O O Hf O O O Hf Hf Hf O O O O O O O O O O O O Hf Hf O Hf Hf O O O Hf O O Hf O O O O O Hf O O O O O O Hf O O Hf O O O O Hf Sm Sm Sm Sm O Sm O Sm Sm O O Sm O O O O O Sm O O O O O O Sm O O Sm Sm O", "tags": "000000101001100110010111001110000001011111110011010100101011101010111111111211222211112211212122112222211112221211221211111121212122122122112222111111111111111111111111111111", "positions_angstrom": [[5.554, 1.892, 6.312], [6.562, 4.452, 5.804], [10.26, 9.547, 7.749], [0.335, 1.472, 8.868], [4.855, 10.169, 7.676], [3.696, 0.195, 5.336], [2.002, 7.201, 17.055], [0.95, 10.071, 5.423], [1.752, 0.369, 11.991], [6.982, 8.707, 7.777], [5.445, 3.518, 6.606], [1.719, 5.328, 15.242], [7.321, 10.263, 12.002], [2.313, 3.588, 6.24], [0.058, 5.784, 8.015], [3.372, 7.689, 9.582], [3.154, 9.167, 15.114], [0.138, 5.9, 6.4], [1.889, 1.726, 8.472], [2.91, 5.29, 11.176], [4.656, 7.613, 8.582], [2.038, 7.171, 8.868], [0.943, 6.691, 15.892], [7.94, 3.66, 9.708], [2.177, 0.62, 5.796], [10.296, 10.442, 9.078], [3.385, 3.021, 15.933], [6.431, 1.58, 10.386], [8.726, 1.916, 11.657], [8.821, 9.131, 5.719], [3.919, 3.954, 6.148], [5.776, 3.847, 8.196], [0.394, 7.495, 6.051], [2.238, 0.575, 7.404], [6.264, 9.827, 5.536], [6.005, 0.181, 11.108], [7.304, 8.705, 6.164], [2.295, 2.242, 15.097], [0.831, 6.16, 9.37], [1.738, 3.16, 13.781], [8.902, 10.508, 9.908], [6.645, 3.608, 12.011], [3.198, 9.138, 10.284], [5.689, 4.891, 11.679], [7.601, 5.665, 6.246], [6.919, 4.729, 9.0], [8.821, 0.276, 11.508], [4.831, 0.469, 12.162], [7.612, 5.646, 7.869], [3.648, 6.7, 10.876], [9.173, 5.46, 5.8], [9.785, 9.993, 15.384], [2.057, 3.175, 7.787], [10.387, 9.056, 6.207], [0.71, 9.528, 10.03], [5.102, 0.3, 6.192], [6.812, 9.915, 16.77], [5.566, 8.991, 8.542], [10.322, 6.696, 10.441], [1.841, 9.512, 11.15], [7.492, 2.701, 10.935], [7.103, 7.134, 5.709], [1.765, 4.946, 10.117], [1.957, 2.213, 5.373], [1.303, 4.713, 13.78], [1.336, 4.87, 5.89], [5.827, 9.492, 10.048], [0.799, 7.667, 14.633], [6.229, 5.514, 10.259], [10.35, 5.014, 13.306], [2.818, 1.683, 9.761], [8.255, 7.198, 13.715], [3.857, 8.257, 16.847], [1.558, 4.319, 21.353], [5.18, 9.847, 16.869], [1.4, 6.963, 24.098], [5.881, 4.835, 16.441], [8.398, 6.266, 21.942], [8.4, 5.598, 25.573], [10.15, 4.298, 25.202], [4.902, 1.714, 24.1], [4.902, 5.595, 25.57], [10.293, 5.571, 21.462], [6.421, 9.128, 19.76], [9.853, 4.903, 18.19], [6.526, 5.462, 21.548], [6.648, 9.547, 25.2], [6.653, 4.302, 25.2], [9.695, 3.978, 20.335], [6.598, -0.117, 21.306], [6.649, 8.074, 23.808], [1.383, 6.8, 21.964], [1.399, 1.712, 24.102], [3.424, 8.904, 18.764], [1.399, 8.403, 25.623], [8.398, 0.345, 25.577], [6.226, 5.24, 18.298], [10.147, 0.139, 21.485], [10.148, 9.549, 25.2], [3.151, 2.824, 23.816], [10.15, 2.824, 23.814], [8.397, 8.404, 25.62], [4.904, 3.155, 25.627], [4.19, 6.712, 15.477], [8.5, 1.576, 21.88], [3.21, 6.518, 19.904], [4.734, 4.216, 21.564], [4.897, 0.345, 25.572], [10.15, 8.074, 23.81], [3.15, 8.076, 23.81], [5.016, 6.918, 17.958], [8.4, 6.962, 24.095], [3.111, 5.518, 21.562], [4.939, 1.439, 21.99], [4.899, 6.963, 24.096], [3.151, 4.298, 25.202], [1.366, 1.494, 21.994], [1.401, 5.594, 25.571], [8.999, 2.996, 18.033], [5.043, 2.695, 20.271], [3.313, 1.608, 19.978], [4.597, 3.946, 18.768], [4.801, 7.918, 19.98], [6.415, 6.583, 19.965], [8.401, 3.155, 25.627], [5.662, 8.614, 13.944], [10.147, 5.546, 23.615], [6.925, 3.96, 20.153], [8.4, 1.712, 24.102], [6.6, 1.39, 19.946], [1.4, 3.152, 25.63], [3.143, 0.297, 23.616], [5.473, 5.854, 12.921], [3.15, 5.547, 23.616], [10.146, 0.296, 23.617], [3.076, 0.281, 21.511], [4.9, 8.403, 25.624], [6.647, 0.297, 23.616], [8.41, 2.459, 19.917], [4.91, 6.782, 21.973], [1.397, 0.344, 25.574], [6.652, 5.547, 23.613], [6.653, 2.825, 23.813], [3.149, 9.55, 25.201], [8.32, 8.161, 18.848], [1.407, 8.015, 19.388], [3.743, 7.522, 13.458], [1.146, 10.019, 14.209], [1.129, 1.458, 15.864], [6.538, 6.495, 15.018], [8.071, 5.883, 18.074], [3.407, 4.915, 16.993], [4.9, 0.099, 14.597], [4.15, 4.217, 11.306], [8.528, 9.505, 21.205], [10.133, 7.087, 12.59], [6.98, 0.39, 15.46], [1.42, 9.636, 21.034], [4.603, 9.452, 21.404], [2.359, 5.469, 12.707], [10.199, 6.465, 19.644], [3.192, 1.99, 11.851], [9.725, 9.931, 12.528], [7.809, 10.408, 17.922], [7.303, 8.375, 16.424], [2.999, 1.16, 14.108], [1.735, 8.377, 12.311], [10.108, 1.232, 19.758], [1.354, 2.759, 19.834], [1.31, 4.291, 18.177], [10.288, 9.19, 18.416], [8.066, 9.33, 14.149], [9.874, 0.603, 17.254], [10.141, 6.106, 16.593]]}, "notes_on_the_results": {"known_limit": "Where our DFT code holds a lanthanide's 4f shell in the core, it uses pslibrary's PAW files with an added f projector. That projector was set by agreement with VASP, so a repeat in VASP isn't wholly independent. "}, "run_times": ["melt and quench of 2 cells with the learned potential PET-MAD, 64 runs (174 atoms): 2,109 to 6,602 s each on 4 vCPUs (AMD EPYC, Intel Xeon).", "r²SCAN relaxation in our DFT code, 126 runs (174 atoms): 210 to 1,578 s each on 16 vCPUs (AMD EPYC, Intel Xeon).", "HSE06 single point in our DFT code, 4 runs (174 atoms): 785 to 1,140 s each on 16 vCPUs (AMD EPYC, Intel Xeon)."]}